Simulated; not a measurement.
{"formula": "Y3Mg3PtGa2", "space_group": "P-62m", "property": "relaxed structure and formation energy", "method": {"name": "r²SCAN", "program": "dft", "known_error": "On alloys and other crystals with few anions or none in our tests, it missed measured formation enthalpies by 0.05 eV per atom and volumes by 1.5% on average. Its competing phases and elements may have used one too. Put on one zero, their energies agreed within 0.13 meV per atom in nine of ten, but about one magnetic run in fifty ended in another state."}, "notes": ["A learned potential took the relaxation's first steps, and DFT finished it. No distortion of lower symmetry was looked for, except any that an order of spins or orbitals brings, so the crystal may be unstable against one.", "The values with spin–orbit coupling rest on a further run, with no atom moved. All the others leave it out.", "The hull is built from a list of measured and predicted phases of these elements, in the same method. Most of those were relaxed by a learned potential and then loosely by DFT, which in a few left the potential's cell as it was.", "In our tests the cohesive energies of 22 transition metals missed by 0.4 eV per atom on average, and a compound carries its elements' errors in proportion.", "The states at the Fermi level are averaged over about 0.1 eV.", "The formation energy is relative to hcp Y (ferromagnetic in r²SCAN, unlike the real metal; the moments lower that metal by about 40 meV per Y atom), hcp Mg, fcc Pt and α-Ga.", "Our list of phases has no other structure of this formula, so none was compared."], "values": {"formation_energy_eV_per_atom": -0.728, "energy_above_hull_meV_per_atom": 0, "cohesive_energy_eV_per_atom": 3.93, "band_gap_eV": 0.0, "states_at_fermi_level_per_eV_per_atom": 0.56, "unenhanced_sommerfeld_coefficient_mJ_per_K2_per_mol_of_atoms": 1.32, "density_g_per_cm3": 5.62, "volume_Å3_per_atom": 22.12, "magnetic_order": "none", "formation_energy_with_spin_orbit_eV_per_atom": -0.724, "band_gap_with_spin_orbit_eV": 0.0, "states_at_fermi_level_with_spin_orbit_per_eV_per_atom": 0.56, "dimensions_of_bonding": 3, "is_polar": false, "nearest_neighbours_Å": {"Mg–Pt": 2.77, "Mg–Ga": 2.84, "Y–Pt": 3.0}, "neighbours": {"Y": "1 Pt at 3.00 Å, 4 Ga at 3.08 Å and 6 Mg (2 at 3.34 and 4 at 3.39 Å)", "Mg": "2 Pt at 2.77 Å, 2 Ga at 2.84 Å, 2 Mg at 3.02 Å and 6 Y (2 at 3.34 and 4 at 3.39 Å)", "Pt": "6 Mg at 2.77 Å and 3 Y at 3.00 Å", "Ga": "3 Mg at 2.84 Å and 6 Y at 3.08 Å"}, "shortest_distances_of_other_pairs_Å": {"Y–Y": 3.82}, "lowest_mixture_of_other_formulas": [{"formula": "YMgGa", "space_group": "P-62m", "share_of_atoms": 0.667, "formation_energy_eV_per_atom": -0.58, "structure_is_from": "the Materials Project"}, {"formula": "YMgPt", "space_group": "Pnma", "share_of_atoms": 0.333, "formation_energy_eV_per_atom": -1.016, "structure_is_from": "our own calculations"}], "energy_above_that_mixture_meV_per_atom": -3}, "structure": {"cell": {"a": 7.302, "c": 4.31}, "sites": [["Y", "3f", 0.4115, 0, 0], ["Mg", "3g", 0.7613, 0, 0.5], ["Pt", "1a", 0, 0, 0], ["Ga", "2d", "1/3", "2/3", 0.5]], "relaxed_in": "r²SCAN", "before_relaxation": {"source": "a calculated one from the Open Quantum Materials Database", "space_group": "P-62m", "cell": {"a": 7.331, "c": 4.303}, "sites": [["Y", "3f", 0.4106, 0, 0], ["Mg", "3g", 0.7603, 0, 0.5], ["Pt", "1a", 0, 0, 0], ["Ga", "2d", "1/3", "2/3", 0.5]]}}, "notes_on_the_results": {"notes": ["The relaxed crystal is itself among the listed phases, one from OQMD.", "No lower state came from starting with parallel or opposed spins."]}, "run_times": {"relaxation_and_ground_state": ["The learned potential PET-MAD, first guess at the structure, which DFT may not use (9 atoms): 22 s on 4 vCPUs (AMD EPYC).", "r²SCAN single point, 9 runs: from 13 s (9 atoms, 288 k-points, light settings) to 41 s (18 atoms, 100 k-points, spin-polarised, light settings) on 4 vCPUs (AMD EPYC), summing to 3.6 min.", "r²SCAN single point, 3 runs (18 atoms, 144 k-points, spin-polarised, light settings): 31 to 39 s each on 16 vCPUs (AMD EPYC), summing to 1.7 min.", "r²SCAN relaxation (9 atoms, 225 k-points, 4 steps): 17 s on 4 vCPUs (AMD EPYC).", "r²SCAN single point with band energies (9 atoms, 324 k-points, bands at 116 k-points): 10 s on 16 vCPUs (AMD EPYC).", "r²SCAN single point with density of states (9 atoms, 112 k-points, 896-point k-mesh for the density of states): 19 s on 4 vCPUs (AMD EPYC).", "r²SCAN+SOC single point with density of states (9 atoms, 112 k-points, 896-point k-mesh for the density of states): 33 s on 16 vCPUs (Intel Xeon).", "Together these used 57 vCPU-minutes."]}}